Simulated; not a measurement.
{"property": "capture of carriers at a defect's level", "host": "β-Ga₂O₃", "formula": "Ga2O3", "space_group": "C2/m", "defect": "Re on a site of Ga", "symbol": "Re_Ga", "level": "(+4/+3)", "lies_on": "site 2 of Ga's 2 kinds (6 O at a mean 2.00 Å in the crystal)", "method": "Every value is calculated by DFT, and not measured, in our plane-wave PAW DFT code. Each is under its method's name: the screened hybrid HSE06; DD-r²SCAN, which is r²SCAN with a share of 1/ε∞ = 0.265 of unscreened exact exchange; the middle-range hybrid HISS; or plain r²SCAN, whose gap is too narrow. The cell has 170 sites, on r²SCAN's lattice, with one mean-value k-point and smooth cutoffs centred on 510 eV (HSE06 and HISS) and 540 eV (DD-r²SCAN and r²SCAN). Each charge's start came from a search of many sites, shapes and spins in r²SCAN and HSE06. HSE06 relaxed those starts. To find two states that a downhill path joins, one charge's structure is then given the other charge and relaxed. Each method relaxed both states at those spins, and followed each along the line through the minima, with closed shells kept unpolarised. Lower electronic states were searched for at both minima's structures, and not at the other points. The points take a looser SCF tolerance than the default, which moved a test's energy by under 0.2 meV. Where the carrier leaves its orbital on the defect, the difference of the two curves is extended as a straight line. Levels have Kumagai and Oba's correction (Phys. Rev. B 89, 195205), and count from that method's own band edges. The ions beyond the cell are added, as a second vibration that a point charge displaces, to the relaxation energies, Huang–Rhys factors, light, barriers and cross-sections. Cross-sections follow Alkauskas, Yan and Van de Walle (Phys. Rev. B 90, 075202), on each method's anharmonic curves. All take HSE06's electron–phonon coupling with the bands within 26 meV of the edge, uncorrected for the cell's charge, and a point charge's Sommerfeld factor at HSE06's harmonic mean mass. That analysis is by our own code. There is no spin–orbit coupling, dispersion term, vibrational entropy or narrowing of the gap by vibrations.", "lab_check": {"result": "This kind missed most of the marks that were set before it was compared with measurements. Only its levels passed. The figures are HSE06's, mostly for Si, Ge and GaN, and no gate oxide or silicon nitride was checked.", "levels": "Passed in HSE06 and DD-r²SCAN, and missed in the other two. 55 of 57 were found, and missed by 0.13 eV on average (10% of the gap), and by up to 0.67. DD-r²SCAN's missed by 0.13, HISS's by 0.18 and r²SCAN's by 0.28. Differences within a host missed by 0.14 eV, which is 90% of their mean size, though those over 0.2 eV had the right sign in 93% of pairs. The only three in oxides (Ga₂O₃ and ZnO) were all about 0.4 eV too shallow (34 to 71% of their depth). HSE06's gaps of GaN and AlN are 8% too narrow, and the other hybrids' 5 to 16% too wide. Oxides' gaps may be further off.", "relaxation_energies": "Missed. 20 were too large by 0.17 eV on average (53% of the measured mean), as an offset and not a factor, and the other hybrids' were larger still. In GaN about 0.07 eV of that comes from how the measured ones are defined. Changes within a host were good to 28%, and those over 0.1 eV had the right sign in 96% of pairs. Ten phonon energies were 37% too low, largely as they leave out the ions beyond the cell.", "light": "Missed. All 16 energies were too low, by 0.45 eV on average (17%; DD-r²SCAN's missed by 12% and HISS's by 11%) and by up to 1.3 in ZnO, though changes over 0.2 eV within a host all had the right sign. Ten widths in GaN were within 11% on average, but their order was unreliable.", "cross_sections": "Missed badly. 30 of 44 got a value. The 16 that release under three times their relaxation energy were off by a median factor of 10, and by up to 10⁵. The other 14 were off by a median factor of about 6,000, and by up to 10¹⁰ or more, nearly all too low, as were all 7 at attractive centres.", "barriers": "Missed. The cross-sections' own had a value for only 11, which missed by 0.02 eV on average, or as much as their size. Of the 16 classical barriers on the curves, 8 were under 0.1 eV, and the rest were 0.12 to 2.3 eV. So a high barrier or a small cross-section here doesn't show that the real capture is slow."}, "known_error": "A random sample, of 69 levels of 25 defects, was repeated in HSE06 in a cell about twice as large, at one k-point. In gaps over 2 eV the levels moved by 0.3% of the gap on average, the relaxation energies by 1.5% of their mean and the barriers by 5% of theirs. In narrower gaps those were 1.3%, 7% and 27%, the last mostly in a few cases. Cross-sections typically moved under twofold, but at worst by over 10⁵ (in Ge). By the later, fuller set of those repeats, about one in nine distances between the minima, and one in seven Huang–Rhys factors, moved by 10% or more. Searching 26 crossings in all coordinates changed their barriers by about 20% of their mean, and lowered 5 by over 0.1 eV. In a small cell, VASP's HSE06 repeated 172 sums of the two relaxation energies to 0.3% of their mean in the wider gaps, and to 0.5% in the narrower. In one more it ended in another electronic state, and was 55% higher. A barrier that rests on an extended curve is rough. Searching 47 defects again, with three times the random moves, found a state that was over 0.1 eV lower at 5 of their 154 stable charges (3%), all in oxides.", "definitions": "Q is the mass-weighted distance along the straight line from the higher charge's minimum (x = 0) to the lower's (x = 1). A charge's relaxation energy is its energy at the other's structure above its own minimum. Its phonon energy is from the cell's curvature along Q about that minimum, and its Huang–Rhys factor counts the phonons in its relaxation. A barrier on the curves is the least classical energy at which the two states meet, with the carrier at its band's edge. Tunnelling or a crossing off the line can make a real activation energy far lower, and a repulsive centre's field adds to it. Marcus's is (released − λ)²/4λ, for the mean relaxation energy λ, where the two are within twofold. A capture is inverted if it releases more than the final charge's relaxation energy. Light's energies are vertical ones, between the level and that band's edge. They're given where they lie in the gap and both charges keep the carrier on the defect, and don't show that it glows. A width is at half height, for a Gaussian. It takes one vibration along the line for all those in the cell, and so is narrower than they would give wherever soft and stiff ones both take part. A cross-section is for direct capture by many phonons alone, into one final structure, and is the coefficient over √(3kT/m), with the density-of-states mass. It leaves out capture through excited or hydrogen-like states, other vibrations, Auger capture and light, so a real one can be far larger. The carrier is taken to be in its band, though many oxides trap holes by themselves. A host's atom between the sites, with an empty site beside it, has sometimes just swung aside by about 1 Å, with its bonds whole. A small v is a vacancy.", "notes_with_values_in_HSE06_unless_they_name_another_method": ["In this host HSE06 traps a hole with no defect, about 0.24 eV from its band's edge. So a defect binds one only by as much as its level is deeper than that.", "Some of these results are doubtful; see the notes after them."], "band_gap_eV": {"HSE06": 4.21, "DD-r²SCAN": 5.54, "HISS": 5.39, "r²SCAN": 3.02}, "level_above_valence_band_eV": {"HSE06": 0.41, "DD-r²SCAN": 0.87, "HISS": 0.74, "r²SCAN": -0.19}, "distance_between_the_minima_u½Å": {"HSE06": 2.78, "DD-r²SCAN": 3.11, "HISS": 3.24, "r²SCAN": 2.08}, "longest_move_of_an_atom_Å": {"HSE06": 0.22, "DD-r²SCAN": 0.24, "HISS": 0.25, "r²SCAN": 0.14}, "part_of_each_relaxation_energy_from_ions_beyond_the_cell_eV": 0.3, "states": [{"charge": 4, "net_spin_μB": 0, "structure_in_HSE06": "One Re lies on a 6-fold site of Ga, with 6 O at 1.77 to 2.01 Å.", "relaxation_energy_eV": {"HSE06": 1.03, "DD-r²SCAN": 1.12, "HISS": 1.18, "r²SCAN": 0.86}, "phonon_energy_meV": {"HSE06": 29, "DD-r²SCAN": 28, "HISS": 28, "r²SCAN": 34}, "Huang_Rhys_factor": {"HSE06": 29.0, "DD-r²SCAN": 34.0, "HISS": 36.0, "r²SCAN": 20.0}}, {"charge": 3, "net_spin_μB": 1, "structure_in_HSE06": "One Re lies on a 6-fold site of Ga, with 6 O at 1.84 to 2.02 Å.", "relaxation_energy_eV": {"HSE06": 1.18, "DD-r²SCAN": 1.28, "HISS": 1.31, "r²SCAN": 0.95}, "phonon_energy_meV": {"HSE06": 32, "DD-r²SCAN": 31, "HISS": 31, "r²SCAN": 36}, "Huang_Rhys_factor": {"HSE06": 31.0, "DD-r²SCAN": 35.0, "HISS": 37.0, "r²SCAN": 22.0}}], "electron_capture": {"reaction": "Re_Ga(+4) + e⁻ → Re_Ga(+3)", "centre": "attractive", "energy_released_eV": {"HSE06": 3.8, "DD-r²SCAN": 4.67, "HISS": 4.65, "r²SCAN": 3.21}, "barrier_rests_on_an_extended_curve_in": "HSE06, DD-r²SCAN, HISS and r²SCAN", "Marcus's_barrier_eV": {"HSE06": 1.64, "DD-r²SCAN": 2.5, "HISS": 2.32, "r²SCAN": 1.48}, "emitted_light_eV": {"HSE06": 2.62, "DD-r²SCAN": 3.39, "HISS": 3.34, "r²SCAN": 2.26}, "its_width_at_0_K_eV": {"HSE06": 0.52, "r²SCAN": 0.51}, "doubts_on_the_cross_section": "In HSE06 the capture releases over three times its relaxation energy, where one vibration gives far too little, and other routes usually take over. An attractive centre often captures much faster through its hydrogen-like states.", "direct_multiphonon_cross_section_at_300_K_cm²": {"HSE06": "under 1e-24", "DD-r²SCAN": "under 1e-24", "HISS": "under 1e-24", "r²SCAN": "under 1e-24"}, "in_HSE06": {"coupling_eV_per_u½Å": 0.02, "coupling_taken_at": "Re_Ga(+3)", "Sommerfeld_factor_at_300_K": 31.0}}, "hole_capture": {"reaction": "Re_Ga(+3) + h⁺ → Re_Ga(+4)", "centre": "repulsive", "energy_released_eV": {"HSE06": 0.41, "DD-r²SCAN": 0.87, "HISS": 0.74, "r²SCAN": -0.19}, "barrier_on_the_curves_eV": {"DD-r²SCAN": 0.02, "HISS": 0.05}, "Marcus's_barrier_eV": {"HSE06": 0.11, "DD-r²SCAN": 0.02, "HISS": 0.05, "r²SCAN": 0.33}, "absorbed_light_that_frees_the_carrier_eV": {"HSE06": 1.59, "DD-r²SCAN": 2.15, "HISS": 2.05, "r²SCAN": 0.76}, "doubts_on_the_cross_section": "A point charge overstates the repulsion of so heavy or weakly screened a carrier.", "direct_multiphonon_cross_section_at_300_K_cm²": {"HSE06": "under 1e-24", "DD-r²SCAN": "under 1e-24", "HISS": "under 1e-24", "r²SCAN": "under 1e-24"}, "in_HSE06": {"coupling_eV_per_u½Å": 0.0018, "coupling_taken_at": "Re_Ga(+4)", "Sommerfeld_factor_at_300_K": 1.7e-12}}, "agreement_between_methods": {"the_level_lies": {"in the gap's lower half": "HSE06, DD-r²SCAN and HISS", "outside the gap": "r²SCAN"}, "the_lower_barrier_on_the_curves_is": {"the hole's": "HSE06, DD-r²SCAN, HISS and r²SCAN"}, "the_electron's_capture_is": {"inverted": "HSE06, DD-r²SCAN, HISS and r²SCAN"}, "the_hole's_capture_is": {"not inverted": "HSE06, DD-r²SCAN, HISS and r²SCAN"}, "range_of_λ_among_the_hybrids_as_percent_of_its_mean": 12}, "atoms_in_HSE06": {"orbital_that_takes_the_carrier": "By Löwdin's projections at x = 0.5 and one k-point, which can make like atoms differ, it has 57% on Re1 (mostly d), 9% on O1 (mostly p), 8% on O2 (mostly p) and 7% on O4 (mostly p), and 1% on the half of the atoms that is furthest from the defect.", "bonds_and_near_distances_that_change_most_Å_from_+4_to_+3": ["Ga2–O4 2.451 → 2.159", "O1–Ga2 2.410 → 2.136", "O7–Ga3 2.422 → 2.225", "O4–Re1 1.878 → 2.015", "Ga1–O4 2.263 → 2.139", "O1–Re1 1.772 → 1.868"], "columns": "atom | place at x = 0, in Å from the defect's middle | move to x = 1, in Å | moments at x = 0 and 1, in μB | Bader charges likewise", "nearest_atoms": ["Re1 | 0.00 0.00 0.00 | -0.01 0.02 0.01 | 0.00 0.74 | 3.24 2.98", "O1 | 0.23 -1.27 -1.21 | -0.01 -0.15 0.06 | 0.00 0.06 | -1.03 -1.15", "O2 | 0.19 1.40 -1.14 | 0.02 0.06 -0.02 | 0.00 0.06 | -1.09 -1.15", "O3 | 1.78 0.04 0.49 | -0.01 -0.02 0.00 | 0.00 -0.01 | -1.16 -1.18", "O4 | -0.28 -1.23 1.39 | 0.05 -0.21 -0.01 | 0.00 0.04 | -1.18 -1.28", "O5 | -1.89 0.03 -0.28 | 0.01 -0.01 0.03 | 0.00 -0.01 | -1.19 -1.19", "Ga1 | 1.79 -1.60 2.22 | -0.05 -0.01 -0.02 | 0.00 0.00 | 2.04 2.04", "Ga2 | -0.04 -3.29 0.07 | -0.01 0.14 0.00 | 0.00 0.02 | 2.02 2.05", "O7 | 1.73 -2.83 0.63 | 0.08 -0.11 0.06 | 0.00 0.01 | -1.31 -1.33", "Ga3 | 1.67 -4.66 2.22 | 0.01 0.05 -0.06 | 0.00 0.00 | 2.04 2.05"]}, "curves_in_HSE06": {"columns": "x | Q in u½Å | the cell's energy in eV above its own minimum, of Re_Ga(+4) | of Re_Ga(+3). Brackets mark a point that the curve leaves out, as one charge's electrons are changing their state there or before it, and a dash one that wasn't obtained.", "points": ["-1.72 | -4.80 | 2.610 | –", "-1.29 | -3.58 | 1.412 | –", "-0.86 | -2.40 | 0.613 | –", "-0.43 | -1.20 | 0.148 | (1.540)", "0.00 | 0.00 | 0.000 | 0.881", "0.25 | 0.70 | 0.048 | 0.508", "0.50 | 1.39 | 0.188 | 0.231", "0.75 | 2.09 | 0.418 | 0.059", "1.00 | 2.78 | 0.738 | 0.000", "1.39 | 3.86 | 1.422 | 0.154", "1.76 | 4.89 | (2.290) | 0.625", "2.10 | 5.86 | (3.290) | 1.432", "2.44 | 6.80 | – | 2.640"]}, "host_crystal": {"primitive_cell_Å": ["0.0000 3.0398 0.0000", "-1.3888 0.0000 5.6410", "6.1283 -1.5199 0.0022"], "supercell_matrix": [[-2, -2, -1], [-4, 1, 0], [1, -1, -2]], "nearest_image_Å": 12.6, "means_over_directions_in_r²SCAN": {"optical_permittivity": 3.78, "static_permittivity": 11.0, "mean_longitudinal_optical_phonon_meV": 80}, "masses_of_one_band_and_valley_in_HSE06": {"electron": {"density_of_states": 0.27, "harmonic_mean": 0.27}, "hole": {"density_of_states": 3.7, "harmonic_mean": 3.6}}}, "notes_on_the_results": {"notes_with_values_in_HSE06_unless_they_name_another_method": ["This Re_Ga(+4) lies 0.15 eV above the lowest that was found at that charge, which lies on site 1 of Ga's 2 kinds (4 O at a mean 1.84 Å in the crystal). The level between the two charges' lowest states, which needs a change of site, is at 0.56 eV from the valence band's edge.", "In DD-r²SCAN and HISS the carrier changes its orbital on the defect between the minima. The curves keep to one orbital, so barriers beyond that change are less sure.", "In r²SCAN the level lies outside the gap, so one of the two charges would give up its carrier to a band."]}, "run_times": ["HSE06 relaxation and search for lower electronic states in our DFT code, 4 runs (170 atoms): 24 to 37 s each on one H100.", "HSE06 in our DFT code: both charges' relaxations, the points of both curves, and the searches for lower electronic states (170 atoms): 235 s on one H100.", "HSE06 relaxation of the perfect supercell, and band edges in the primitive cell, in our DFT code (170 atoms): 19 s on one H200.", "HSE06 electron–phonon couplings with the band edges in our DFT code (170 atoms): 169 s on one H100.", "DD-r²SCAN in our DFT code: both charges' relaxations, the points of both curves, and the searches for lower electronic states (170 atoms): 328 s on one H100.", "DD-r²SCAN relaxation of the perfect supercell, and band edges in the primitive cell, in our DFT code (170 atoms): 17 s on one H200.", "HISS in our DFT code: both charges' relaxations, the points of both curves, and the searches for lower electronic states (170 atoms): 338 s on one H100.", "HISS relaxation of the perfect supercell, and band edges in the primitive cell, in our DFT code (170 atoms): 51 s on one H200.", "r²SCAN in our DFT code: both charges' relaxations, the points of both curves, and the searches for lower electronic states (170 atoms): 1,156 s on 32 vCPUs (Intel Xeon 6975P-C).", "r²SCAN relaxation of the perfect supercell, and band edges in the primitive cell, in our DFT code (170 atoms): 20 s on 32 vCPUs (AMD EPYC)."]}